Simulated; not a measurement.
{"material": "amorphous SiO₂/largely crystalline HfO₂ with an oxide layer of 75% B and 25% P", "family": "dipole layers between amorphous silica and largely crystalline hafnia", "design": {"dopant": "P", "codopant": "B", "share": 75}, "added_cations_1e14_per_cm2": {"B": 5.44, "P": 1.81}, "method": "Learned potentials made this structure. NEP89 quenched the two films, and PET-MAD relaxed them, and then, with every mass set to 25 u, melted the middle of the stack at 5000 K, held it at 3200 K for 4.5 ps, cooled it to 1400 K in 9 ps and then to 100 K, and relaxed it. r²SCAN at 500 eV (PAW, Γ point, dipole correction) then relaxed it for up to 12 steps, towards 0.12 eV/Å. Atoms tagged 0 stayed where the potentials put them, and those tagged 2 moved as one body. The undoped stacks' and crystalline oxides' values were calculated beforehand in the DFT code, with the same PAW files. A threshold shift is the vacuum step of a blank, which is the same stack with a layer of HfO₂, less this stack's. In trials with P alone, no chain of bonds joined the silica to the hafnia in 3 of 16 cells. The shift of such a cell is that of two separate faces with the oxide between them, and not of a bonded gate stack.", "check_against_measurements": "This method missed its check: for six elements, differences between mean shifts were 0.32 V off, where 0.25 was allowed and predicting no change gives 0.44. That supports a large change's direction, and not its size. The other quantities are unchecked. No measured shift was compared for B. No measured shift was compared for P.", "limits": "There is no silicon channel, gate metal or fixed charge, and the layer was put at the interface by hand. The potentials have no explicit long-range electrostatics. PET-MAD's energies favour large dipoles more than r²SCAN's do, so it probably exaggerates differences between layers. The slab's free faces can set its gap. The melt's height is fixed by an assumed volume for each oxide, which the added thickness mostly repeats.", "note": "This is one small glass. Its step scatters from glass to glass by 0.6 to 1.2 V, depending on the layer, so only the mean of many is a prediction. A state's shares are as the DFT code divides it among the atoms, and another division would give other shares.", "zero_of_the_shifts": "The blank only adds HfO₂ to HfO₂, which should shift nothing, yet its vacuum step lies 0.26 ± 0.05 V from that of the stack with no layer, for an unknown cause. So the zero of these shifts is unsure by about that much, and those from the blank were mostly more negative than the measured ones.", "threshold_shift_of_all_cells_V": {"mean": -0.31, "standard_error": 0.099, "cells": 124, "mean_from_the_stack_with_no_layer": -0.061}, "r2SCAN": {"vacuum_step_hafnia_less_silica_eV": -1.143, "slab_gap_eV": 4.368, "highest_filled_state_shares": {"O": 0.96, "Si": 0.0, "Hf": 0.04, "B": 0.0, "P": 0.0}, "lowest_empty_state_shares": {"O": 0.42, "Si": 0.0, "Hf": 0.57, "B": 0.01, "P": 0.0}, "threshold_shift_V": -0.279, "largest_force_left_eV_per_angstrom": 0.091, "dopants": {"B": {"effective_coordination_number": 2.94, "oxygen_bond_angstrom": 1.368, "share_of_its_oxygens_on_Si": 0.24, "share_of_its_oxygens_on_Hf": 0.65}, "P": {"effective_coordination_number": 3.95, "oxygen_bond_angstrom": 1.525, "share_of_its_oxygens_on_Si": 0.38, "share_of_its_oxygens_on_Hf": 0.5}}, "Si_O_Si_bridges": 43, "oxygens_on_one_Si": 10, "O_O_bonds": 0}, "structure_from_the_learned_potentials": {"cell_angstrom": [10.5, 10.5, 29.0], "elements": "O O Si O O O O O O Si Si O Si Si Si O O O Si O O O Si O O O Si Si O O Si O O O Si O Si O O Si O O O O O Si O Si O Si Si O O Si Si Si O O O O O Si O O O O Si Si O O O O Hf Hf O Hf O O Hf O Hf O O Hf Hf O Hf O Hf O O O O O O Hf O O O O O Hf O Hf O O Hf Hf O O Hf O O O O O O O O O Hf O O O O Hf O O Hf Hf Hf O O Hf O Hf Hf O O O O O Hf O O B B O P O B O B O O B O O O O O P O O O B", "tags": "1000010001111101010001000001111010010001110111011001110010010001001010101112121211112221212222111111221111212121222121221211221211112222222211221111111111111111111111", "positions_angstrom": [[5.113, 4.259, 10.095], [2.27, 1.735, 8.348], [4.449, 5.534, 6.15], [8.019, 7.15, 5.158], [8.524, 3.012, 6.382], [0.197, 4.96, 10.471], [5.318, 6.712, 5.41], [0.569, 9.319, 8.598], [6.514, 10.289, 7.648], [2.855, 0.796, 9.53], [2.765, 7.528, 11.99], [5.676, 8.706, 9.565], [9.764, 1.582, 12.084], [1.466, 10.194, 12.154], [6.81, 8.898, 8.465], [10.174, 2.618, 13.265], [5.598, 1.404, 5.785], [8.324, 9.044, 9.093], [6.651, 0.181, 6.05], [6.735, 7.722, 7.356], [9.37, 0.597, 7.801], [2.308, 0.3, 13.39], [8.494, 4.187, 7.495], [1.124, 5.967, 8.273], [9.398, 8.479, 6.849], [2.342, 7.92, 7.127], [1.857, 1.486, 6.76], [9.699, 3.723, 10.159], [3.878, 1.849, 10.248], [2.944, 6.824, 13.48], [10.419, 3.826, 14.317], [7.057, 4.287, 8.195], [6.564, 5.43, 12.424], [2.818, 5.676, 6.056], [5.484, 4.293, 8.54], [3.512, 3.735, 12.141], [4.62, 2.615, 6.283], [8.17, 0.663, 5.613], [8.886, 5.684, 7.079], [5.554, 8.959, 11.146], [1.559, 8.588, 12.159], [6.764, 8.19, 11.828], [1.88, 10.378, 6.528], [4.123, 8.363, 11.645], [10.255, 2.3, 10.709], [1.582, 5.454, 9.787], [4.791, 5.529, 7.746], [3.764, 3.445, 10.572], [5.732, 0.062, 11.463], [1.972, 9.331, 7.762], [1.638, 6.504, 6.807], [8.314, 4.01, 10.989], [10.448, 0.156, 12.356], [7.148, 3.996, 12.121], [9.27, 1.555, 6.478], [6.573, 7.714, 5.736], [2.322, 6.538, 10.776], [0.367, 1.914, 6.201], [4.869, 4.063, 5.55], [8.214, 1.168, 11.886], [4.868, 2.918, 7.884], [9.285, 6.987, 6.196], [3.149, 9.836, 8.754], [6.169, 2.697, 11.846], [9.59, 3.572, 8.523], [6.321, 9.27, 5.263], [6.642, 1.18, 12.199], [9.541, 9.507, 8.105], [1.939, 0.331, 10.762], [3.066, 2.214, 5.963], [2.572, 4.168, 9.725], [0.346, 6.641, 5.805], [4.958, 4.59, 19.371], [8.439, 10.029, 19.578], [10.001, 6.693, 15.697], [3.097, 0.626, 22.305], [3.344, 8.76, 18.632], [8.347, 9.717, 21.826], [4.667, 9.904, 19.736], [6.596, 7.312, 23.84], [5.62, 6.068, 16.447], [7.158, 5.166, 15.303], [10.153, 5.296, 20.101], [6.472, 1.688, 17.618], [10.096, 5.873, 22.316], [3.093, 4.499, 23.79], [8.35, 3.209, 23.413], [5.947, 0.284, 16.127], [4.848, 8.46, 23.41], [9.11, 2.708, 19.364], [1.348, 6.989, 22.024], [4.845, 1.744, 22.02], [4.847, 6.992, 22.022], [3.095, 9.75, 23.773], [6.534, 0.917, 13.811], [2.842, 6.74, 18.084], [1.851, 4.992, 17.755], [3.17, 0.483, 20.26], [8.327, 5.364, 17.946], [4.026, 1.922, 13.613], [10.095, 7.312, 23.839], [3.097, 5.872, 22.316], [3.312, 3.322, 19.528], [1.446, 4.406, 19.707], [3.377, 6.381, 15.923], [10.065, 0.669, 20.079], [6.596, 5.876, 22.313], [2.743, 1.565, 18.521], [10.101, 2.059, 23.833], [7.705, 3.452, 13.617], [8.347, 8.463, 23.411], [6.57, 5.554, 20.23], [8.352, 4.468, 21.833], [1.351, 1.743, 22.014], [1.342, 9.715, 21.826], [7.99, 0.586, 17.991], [6.599, 9.755, 23.782], [1.294, 8.016, 17.905], [4.852, 9.716, 21.827], [10.102, 4.501, 23.791], [8.233, 4.462, 19.675], [3.097, 2.056, 23.84], [6.562, 0.007, 20.166], [1.67, 10.417, 18.022], [4.842, 4.465, 21.834], [4.846, 3.208, 23.415], [4.788, 4.32, 17.237], [6.597, 4.502, 23.784], [2.928, 4.017, 16.116], [6.917, 7.157, 13.435], [8.804, 7.089, 17.258], [0.918, 2.441, 19.169], [8.345, 6.992, 22.022], [10.099, 0.624, 22.306], [6.597, 2.062, 23.836], [1.347, 8.459, 23.411], [6.597, 0.626, 22.308], [3.099, 7.309, 23.842], [10.096, 9.753, 23.781], [8.348, 1.743, 22.02], [2.929, 5.873, 19.992], [2.953, 2.202, 16.702], [1.35, 3.208, 23.412], [1.347, 4.464, 21.831], [6.98, 2.782, 15.977], [3.845, 3.273, 13.385], [9.696, 6.426, 14.4], [9.233, 3.657, 15.5], [7.734, 3.762, 15.127], [4.378, 10.183, 14.267], [10.174, 1.931, 19.506], [5.118, 6.787, 14.527], [3.753, 6.669, 14.557], [10.138, 5.299, 13.709], [7.012, 7.445, 16.63], [3.548, 0.679, 13.75], [6.553, 9.007, 14.425], [6.472, 3.238, 19.029], [4.03, 4.112, 14.428], [8.872, 8.341, 18.795], [1.324, 3.746, 15.014], [5.894, 10.317, 14.709], [4.871, 6.529, 18.302], [4.754, 0.875, 18.366], [8.816, 7.217, 13.727], [2.002, 9.153, 18.192]]}, "structure_after_r2SCAN": {"cell_angstrom": [10.5, 10.5, 29.0], "elements": "O O Si O O O O O O Si Si O Si Si Si O O O Si O O O Si O O O Si Si O O Si O O O Si O Si O O Si O O O O O Si O Si O Si Si O O Si Si Si O O O O O Si O O O O Si Si O O O O Hf Hf O Hf O O Hf O Hf O O Hf Hf O Hf O Hf O O O O O O Hf O O O O O Hf O Hf O O Hf Hf O O Hf O O O O O O O O O Hf O O O O Hf O O Hf Hf Hf O O Hf O Hf Hf O O O O O Hf O O B B O P O B O B O O B O O O O O P O O O B", "tags": "1000010001111101010001000001111010010001110111011001110010010001001010101112121211112221212222111111221111212121222121221211221211112222222211221111111111111111111111", "positions_angstrom": [[5.104, 4.25, 10.092], [2.27, 1.735, 8.348], [4.449, 5.534, 6.15], [8.019, 7.15, 5.158], [8.524, 3.012, 6.382], [0.199, 4.874, 10.475], [5.318, 6.712, 5.41], [0.569, 9.319, 8.598], [6.514, 10.289, 7.648], [2.863, 0.785, 9.525], [2.781, 7.399, 12.004], [5.65, 8.623, 9.516], [9.734, 1.403, 11.978], [1.468, 10.105, 12.13], [6.81, 8.898, 8.465], [10.141, 2.369, 13.207], [5.598, 1.404, 5.785], [8.319, 9.052, 9.095], [6.651, 0.181, 6.05], [6.735, 7.722, 7.356], [9.37, 0.597, 7.801], [2.216, 0.266, 13.403], [8.494, 4.187, 7.495], [1.124, 5.967, 8.273], [9.398, 8.479, 6.849], [2.342, 7.92, 7.127], [1.857, 1.486, 6.76], [9.694, 3.646, 10.157], [3.909, 1.825, 10.212], [2.934, 6.66, 13.474], [10.418, 3.549, 14.273], [7.057, 4.287, 8.195], [6.494, 5.226, 12.416], [2.818, 5.676, 6.056], [5.484, 4.293, 8.54], [3.496, 3.669, 12.108], [4.62, 2.615, 6.283], [8.17, 0.663, 5.613], [8.886, 5.684, 7.079], [5.567, 8.784, 11.108], [1.629, 8.511, 12.167], [6.798, 7.982, 11.722], [1.88, 10.378, 6.528], [4.168, 8.167, 11.647], [10.235, 2.194, 10.646], [1.564, 5.396, 9.772], [4.791, 5.529, 7.746], [3.76, 3.415, 10.538], [5.711, -0.114, 11.426], [1.972, 9.331, 7.762], [1.638, 6.504, 6.807], [8.31, 3.892, 10.992], [10.414, -0.031, 12.212], [7.125, 3.816, 12.099], [9.27, 1.555, 6.478], [6.573, 7.714, 5.736], [2.304, 6.454, 10.775], [0.367, 1.914, 6.201], [4.869, 4.063, 5.55], [8.185, 0.995, 11.773], [4.868, 2.918, 7.884], [9.285, 6.987, 6.196], [3.149, 9.836, 8.754], [6.151, 2.534, 11.763], [9.59, 3.572, 8.523], [6.321, 9.27, 5.263], [6.623, 1.02, 12.12], [9.541, 9.507, 8.105], [1.995, 0.297, 10.784], [3.066, 2.214, 5.963], [2.564, 4.119, 9.684], [0.346, 6.641, 5.805], [4.952, 4.218, 19.296], [8.451, 9.605, 19.489], [10.002, 6.409, 15.617], [3.11, 0.135, 22.188], [3.324, 8.393, 18.471], [8.359, 9.226, 21.709], [4.689, 9.433, 19.615], [6.608, 6.821, 23.722], [5.622, 5.82, 16.412], [7.115, 4.855, 15.304], [10.164, 4.841, 19.989], [6.502, 1.278, 17.547], [10.109, 5.382, 22.199], [3.105, 4.008, 23.673], [8.363, 2.718, 23.295], [5.867, 0.026, 16.009], [4.861, 7.969, 23.293], [9.112, 2.271, 19.195], [1.361, 6.498, 21.907], [4.858, 1.253, 21.902], [4.86, 6.5, 21.904], [3.107, 9.258, 23.656], [6.519, 0.745, 13.734], [2.848, 6.376, 18.012], [1.84, 4.62, 17.664], [3.187, 0.002, 20.135], [8.323, 4.995, 17.849], [4.007, 1.811, 13.527], [10.108, 6.82, 23.722], [3.11, 5.381, 22.199], [3.325, 2.886, 19.423], [1.456, 3.962, 19.595], [3.367, 6.144, 15.895], [10.076, 0.247, 19.957], [6.609, 5.385, 22.196], [2.789, 1.139, 18.417], [10.113, 1.568, 23.716], [7.669, 3.219, 13.576], [8.36, 7.972, 23.294], [6.59, 5.127, 20.118], [8.364, 3.977, 21.716], [1.364, 1.252, 21.897], [1.355, 9.224, 21.709], [7.991, 0.127, 17.872], [6.612, 9.264, 23.665], [1.264, 7.62, 17.84], [4.865, 9.225, 21.71], [10.114, 4.01, 23.673], [8.245, 4.031, 19.55], [3.11, 1.565, 23.722], [6.571, -0.434, 20.059], [1.653, 10.038, 17.871], [4.855, 3.974, 21.716], [4.859, 2.717, 23.297], [4.754, 4.062, 17.186], [6.61, 4.011, 23.667], [2.92, 3.674, 16.082], [6.874, 6.966, 13.355], [8.83, 6.731, 17.204], [0.936, 2.012, 19.059], [8.358, 6.501, 21.905], [10.111, 0.133, 22.189], [6.609, 1.571, 23.718], [1.36, 7.968, 23.293], [6.609, 0.135, 22.19], [3.112, 6.818, 23.725], [10.109, 9.262, 23.664], [8.361, 1.252, 21.902], [2.962, 5.415, 19.896], [3.036, 1.848, 16.614], [1.362, 2.717, 23.295], [1.36, 3.973, 21.714], [7.01, 2.451, 15.942], [3.827, 3.167, 13.334], [9.683, 6.133, 14.329], [9.224, 3.396, 15.442], [7.716, 3.472, 15.098], [4.325, 10.048, 14.113], [10.183, 1.502, 19.373], [5.115, 6.578, 14.507], [3.748, 6.444, 14.54], [10.177, 5.021, 13.65], [7.048, 7.166, 16.572], [3.493, 0.585, 13.685], [6.478, 8.818, 14.277], [6.458, 2.843, 18.911], [4.013, 3.976, 14.398], [8.903, 7.898, 18.788], [1.319, 3.398, 14.97], [5.832, 10.13, 14.572], [4.891, 6.255, 18.282], [4.785, 0.442, 18.289], [8.765, 6.885, 13.66], [1.969, 8.772, 18.059]]}, "run_times": ["melt and quench of 2 cells with the learned potential PET-MAD, 64 runs (166 atoms): 1,981 to 5,864 s each on 4 vCPUs (AMD EPYC, Intel Xeon).", "r²SCAN relaxation, 127 runs (166 atoms): 99 to 917 s each on 16 vCPUs (AMD EPYC, Intel Xeon).", "HSE06 single point, 4 runs (166 atoms): 399 to 1,049 s each on 16 vCPUs (AMD EPYC, Intel Xeon)."]}